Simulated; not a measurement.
{"formula": "LiTlCe2S4", "space_group": "Cmcm", "property": "magnetic ground state among collinear orders", "method": {"name": "r²SCAN+rVV10", "program": "dft", "known_error": "On compounds of Ce, Yb and the actinides in our tests, it told rightly whether a magnet has a net moment or is an antiferromagnet in 29 of 41, and gave moments to 30 of 43 that have no magnetic order. Its competing phases and elements may have used any of our builds. Put on one zero, their energies agreed within 0.13 meV per atom in nine of ten, but about one magnetic run in fifty ended in another state."}, "notes": ["The moments are spins alone, and a site's is that within a sphere whose radius is about 0.4 of its atom's shortest bond.", "The values with spin–orbit coupling rest on a further run, with no atom moved and the spins started along c. All the others leave it out. A small change in Ce's spin doesn't show that the coupling matters little.", "r²SCAN leaves the 4f electron of trivalent Ce at the Fermi level, which can make an insulator a metal. A partly filled 4f shell has several states in r²SCAN, and a calculation can end in one that is up to 0.1 eV per atom above the lowest.", "Beside the open 4f shell of trivalent Ce, Eu or Yb, the gap in r²SCAN+rVV10 usually opens at the 4f levels, and was 4 to 8 times too narrow in our tests on five oxides.", "The moment on Ce is the spin alone, without the orbital moment, which opposes the spin and is usually larger."], "caution": "Some of these results are doubtful; see the notes after them.", "structure": {"cell": {"a": 4.176, "b": 13.813, "c": 14.265}, "sites": [["Li", "4c", 0, 0.1673, 0.25], ["Tl", "4c", 0, 0.898, 0.25], ["Ce", "8f", 0, 0.3664, 0.5602], ["S", "4a", 0, 0, 0], ["S", "4c", 0, 0.5744, 0.25], ["S", "8f", 0, 0.2615, 0.1102]], "relaxed_in": "r²SCAN+rVV10", "starting_structure": "a calculated one, made by putting other elements into a structure from the Materials Project or the Crystallography Open Database and relaxing it with the learned potential PET-OMat"}, "values": {"magnetic_order": "antiferromagnetic", "kind_of_order_is_decided_in_this_method": false, "net_moment_μB_per_formula_unit": 0.0, "site_moments_μB": {"Ce": [0.99, -0.99]}, "with_spin_orbit": {"sizes_of_spin_moments_μB": {"Ce": 0.98}}, "without_it_on_the_same_k_points": {"sizes_of_spin_moments_μB": {"Ce": 0.99}}, "list_of_orders": [{"order": "the ground state's order (spins opposed in none of the Ce–Ce pairs at 4.06 Å, all at 4.12 Å, half at 4.20 Å, all at 5.42 Å and all at 5.79 Å)", "energy_meV_per_magnetic_atom": -160}, {"order": "spins opposed in all of the Ce–Ce pairs at 4.06 Å, none at 4.12 Å, none at 4.20 Å, none at 5.42 Å and all at 5.79 Å", "energy_meV_per_magnetic_atom": -160}, {"order": "spins opposed in half of the Ce–Ce pairs at 4.06 Å, none at 4.12 Å, half at 4.20 Å, half at 5.42 Å and half at 5.79 Å", "energy_meV_per_magnetic_atom": -159}, {"order": "spins opposed in none of the Ce–Ce pairs at 4.06 Å, all at 4.12 Å, half at 4.20 Å, none at 5.42 Å and all at 5.79 Å", "energy_meV_per_magnetic_atom": -159}, {"order": "parallel spins", "energy_meV_per_magnetic_atom": 0}]}, "ground_state": {"method": "r²SCAN+rVV10", "program": "dft", "energy_above_hull_meV_per_atom": 26}, "notes_on_the_results": {"notes": ["By their coarse meshes of k-points, the list's energies can be several meV off.", "The magnetic order is undecided, since the lowest states are too close to rank with confidence. One of them has a net moment of 1.0 μB per formula unit, and the values are for another. Spins are parallel out to 4.07 Å, and opposed in all of the Ce–Ce pairs at 4.18 Å and in half at 4.20 Å. The pairs that S bridges at over 140° are Ce–S–Ce at 5.42 Å (146°) and 5.83 Å (180°), all opposed.", "This is the lowest state found from 14 collinear starts. The list's distances and energies, per Ce, are from rougher runs with fewer k-points, on the structure relaxed from parallel spins. With the two compared states relaxed and with the full k-points, this state lies 169 meV per Ce below parallel spins. The list leaves out further states, from −159 up. In the list, the state at 0 is a metal.", "In our runs on such 4f spins, the parallel order and the best opposed one mostly lie within a few meV, so a difference this large probably comes from another filling of the 4f orbitals. So the order is in doubt."]}}